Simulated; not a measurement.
{"material": "amorphous SiO₂/largely crystalline HfO₂ with an oxide layer of 75% Ra and 25% Y", "family": "dipole layers between amorphous silica and largely crystalline hafnia", "design": {"dopant": "Ra", "codopant": "Y", "share": 25}, "added_cations_1e14_per_cm2": {"Ra": 5.44, "Y": 1.81}, "method": "Learned potentials made this structure. NEP89 quenched the two films, and PET-MAD relaxed them, and then, with every mass set to 25 u, melted the middle of the stack at 5000 K, held it at 3200 K for 4.5 ps, cooled it to 1400 K in 9 ps and then to 100 K, and relaxed it. r²SCAN at 500 eV (PAW, Γ point, dipole correction) then relaxed it for up to 12 steps, towards 0.12 eV/Å. Atoms tagged 0 stayed where the potentials put them, and those tagged 2 moved as one body. The undoped stacks' and crystalline oxides' values were calculated beforehand in the DFT code, with the same PAW files. A threshold shift is the vacuum step of a blank, which is the same stack with a layer of HfO₂, less this stack's.", "check_against_measurements": "This method missed its check: for six elements, differences between mean shifts were 0.32 V off, where 0.25 was allowed and predicting no change gives 0.44. That supports a large change's direction, and not its size. The other quantities are unchecked. No measured shift was compared for Ra. Measured with Y alone, in other stacks: −0.14 V for 0.1 nm of its oxide, and −0.22 V for 0.7 nm (Zheng et al., IEEE Transactions on Electron Devices, 2022).", "limits": "There is no silicon channel, gate metal or fixed charge, and the layer was put at the interface by hand. The potentials have no explicit long-range electrostatics. PET-MAD's energies favour large dipoles more than r²SCAN's do, so it probably exaggerates differences between layers. The slab's free faces can set its gap. The melt's height is fixed by an assumed volume for each oxide, which the added thickness mostly repeats.", "note": "This is one small glass. Its step scatters from glass to glass by 0.6 to 1.2 V, depending on the layer, so only the mean of many is a prediction. A state's shares are as the DFT code divides it among the atoms, and another division would give other shares.", "zero_of_the_shifts": "The blank only adds HfO₂ to HfO₂, which should shift nothing, yet its vacuum step lies 0.26 ± 0.05 V from that of the stack with no layer, for an unknown cause. So the zero of these shifts is unsure by about that much, and those from the blank were mostly more negative than the measured ones.", "threshold_shift_of_all_cells_V": {"mean": -0.952, "standard_error": 0.089, "cells": 128, "mean_from_the_stack_with_no_layer": -0.687}, "r2SCAN": {"vacuum_step_hafnia_less_silica_eV": -1.852, "slab_gap_eV": 3.233, "highest_filled_state_shares": {"O": 0.94, "Si": 0.05, "Hf": 0.0, "Y": 0.0, "Ra": 0.0}, "lowest_empty_state_shares": {"O": 0.4, "Si": 0.0, "Hf": 0.6, "Y": 0.0, "Ra": 0.0}, "threshold_shift_V": -0.006, "largest_force_left_eV_per_angstrom": 0.119, "dopants": {"Ra": {"effective_coordination_number": 5.05, "oxygen_bond_angstrom": 2.764, "share_of_its_oxygens_on_Si": 0.52, "share_of_its_oxygens_on_Hf": 0.44}, "Y": {"effective_coordination_number": 5.47, "oxygen_bond_angstrom": 2.237, "share_of_its_oxygens_on_Si": 0.27, "share_of_its_oxygens_on_Hf": 0.82}}, "Si_O_Si_bridges": 44, "oxygens_on_one_Si": 8, "O_O_bonds": 0}, "structure_from_the_learned_potentials": {"cell_angstrom": [10.5, 10.5, 30.0], "elements": "O O Si O Si O O O O O Si Si O O O O O O O Si O O Si O O O O O Si O O O O Si O Si O Si O O Si O O O Si O O O Si O Si Si Si Si Si O O O O O O O O O Si Si Si Si O Si O Si Hf O O O Hf Hf O O O O O O Hf Hf O O O O O O O O O O O O O O O Hf Hf O O Hf Hf O O Hf Hf O O O Hf O O Hf Hf Hf O Hf O O O O O Hf O O Hf Hf O Hf O O O O Hf Hf O O Hf Hf O O Y O O Ra O Ra Ra O O O O Ra Y Ra Ra", "tags": "00010011011110000011101100110101000001010110010010111111110011111000000011221221212122212111122122222211211112222122112211212112221121111212111211111111111111111", "positions_angstrom": [[3.497, 2.172, 6.282], [4.709, 10.22, 8.609], [0.591, 2.062, 8.644], [7.553, 2.622, 9.32], [2.102, 1.363, 6.292], [1.678, 7.81, 5.184], [9.232, 6.31, 12.412], [10.194, 3.813, 11.979], [9.574, 1.588, 8.3], [8.616, 0.446, 10.507], [7.016, 4.051, 9.701], [9.544, 5.136, 11.318], [5.13, 5.881, 12.454], [1.025, 2.388, 5.627], [9.637, 4.157, 6.375], [4.038, 8.484, 5.836], [7.383, 0.137, 8.251], [5.687, 0.768, 6.442], [3.726, 5.651, 10.23], [4.551, 4.838, 11.341], [10.381, 5.889, 10.139], [10.448, 8.305, 8.917], [4.757, 1.05, 9.687], [8.128, 4.717, 10.66], [1.365, 6.654, 7.565], [8.922, 6.267, 7.996], [8.345, 7.546, 10.24], [2.355, 7.873, 9.853], [2.509, 8.99, 5.942], [9.415, 8.986, 12.168], [2.26, 10.498, 5.417], [3.359, 1.423, 10.546], [4.19, 7.248, 8.213], [8.236, 1.189, 9.119], [9.948, 6.637, 5.649], [6.011, 10.142, 7.583], [7.526, 5.428, 5.955], [3.843, 7.209, 9.776], [5.747, 3.474, 6.357], [4.667, 8.243, 13.526], [4.978, 2.168, 6.896], [2.833, 8.612, 15.401], [1.457, 0.556, 15.008], [4.911, 2.234, 8.54], [9.001, 5.64, 6.504], [7.018, 7.754, 12.463], [5.216, 6.1, 6.317], [1.629, 1.094, 7.84], [1.038, 1.998, 15.526], [0.963, 3.523, 8.004], [5.426, 7.525, 12.342], [9.524, 7.01, 9.271], [3.316, 2.116, 12.047], [0.358, 2.332, 11.79], [8.499, 7.673, 11.858], [5.756, 3.988, 10.71], [3.703, 3.719, 12.109], [0.674, 2.104, 10.236], [6.573, 4.87, 8.41], [2.074, 9.091, 7.495], [7.661, 0.171, 13.102], [5.894, 1.023, 10.766], [10.017, 1.132, 12.464], [1.767, 2.192, 12.535], [8.841, 0.047, 12.069], [6.244, 4.941, 6.803], [4.938, 7.596, 6.845], [1.471, 7.997, 8.49], [6.199, 8.6, 7.117], [1.042, 6.544, 5.966], [1.518, 5.007, 5.682], [0.704, 3.779, 6.402], [9.898, 8.911, 20.608], [5.004, 6.985, 17.165], [6.35, 6.508, 23.001], [9.85, 3.985, 22.811], [6.157, 3.872, 20.749], [8.1, 5.393, 23.293], [8.095, 9.272, 24.747], [4.576, 2.528, 21.006], [6.35, 3.984, 22.809], [8.065, 4.679, 21.009], [2.849, 6.508, 23.002], [10.154, 7.747, 18.866], [4.599, 5.394, 23.293], [1.098, 0.145, 23.279], [8.103, 6.833, 24.813], [6.596, 2.261, 19.552], [9.849, 1.265, 22.993], [10.05, 2.52, 15.277], [9.91, 10.345, 19.042], [8.193, 7.894, 20.716], [4.533, 5.124, 21.108], [4.597, 9.273, 24.75], [4.6, 6.832, 24.816], [1.167, 5.142, 21.063], [6.347, 9.236, 22.797], [4.598, 4.019, 24.762], [9.85, 6.511, 22.991], [4.597, 1.577, 24.807], [9.85, 9.239, 22.795], [6.35, 7.983, 24.383], [4.492, 6.283, 18.889], [4.587, 10.086, 21.072], [2.849, 9.234, 22.796], [6.344, 3.188, 17.426], [9.982, 3.948, 20.666], [1.08, 10.397, 21.099], [2.878, 2.248, 19.292], [1.098, 5.393, 23.292], [9.85, 7.981, 24.378], [1.1, 4.019, 24.764], [1.099, 1.577, 24.81], [5.696, 7.42, 19.945], [2.849, 7.982, 24.384], [2.848, 1.26, 22.991], [2.973, 7.524, 19.359], [4.607, 1.063, 19.558], [9.849, 2.727, 24.391], [6.349, 2.726, 24.389], [2.91, 4.824, 18.896], [1.048, 1.21, 19.458], [8.098, 4.019, 24.765], [1.059, 7.83, 20.928], [2.848, 3.984, 22.808], [6.373, 10.148, 19.054], [5.893, 4.65, 18.86], [4.598, 0.144, 23.277], [1.094, 6.832, 24.813], [6.349, 1.26, 22.995], [8.085, 0.865, 19.136], [2.849, 3.77, 20.712], [8.099, 1.577, 24.811], [2.67, 9.023, 20.685], [2.735, 10.319, 19.116], [9.533, 2.352, 19.437], [10.181, 4.871, 18.87], [1.098, 9.272, 24.749], [1.142, 6.398, 19.08], [8.099, 0.147, 23.278], [4.928, 3.909, 16.292], [1.421, 6.499, 17.163], [6.526, 8.988, 20.745], [2.849, 2.726, 24.387], [4.838, 7.921, 10.843], [8.111, 10.494, 21.09], [3.159, 3.102, 17.266], [2.117, 3.206, 15.428], [4.824, 1.575, 17.608], [5.062, 9.513, 16.037], [7.857, 1.668, 17.298], [7.926, 6.561, 18.277], [2.431, 9.671, 13.049], [4.119, 1.276, 13.137], [7.818, 4.368, 16.847], [1.04, 1.833, 17.358], [1.074, 2.622, 20.904], [0.8, 9.136, 16.713], [9.566, 3.226, 17.224], [3.345, 6.06, 15.23], [6.543, 2.283, 13.011]]}, "structure_after_r2SCAN": {"cell_angstrom": [10.5, 10.5, 30.0], "elements": "O O Si O Si O O O O O Si Si O O O O O O O Si O O Si O O O O O Si O O O O Si O Si O Si O O Si O O O Si O O O Si O Si Si Si Si Si O O O O O O O O O Si Si Si Si O Si O Si Hf O O O Hf Hf O O O O O O Hf Hf O O O O O O O O O O O O O O O Hf Hf O O Hf Hf O O Hf Hf O O O Hf O O Hf Hf Hf O Hf O O O O O Hf O O Hf Hf O Hf O O O O Hf Hf O O Hf Hf O O Y O O Ra O Ra Ra O O O O Ra Y Ra Ra", "tags": "00010011011110000011101100110101000001010110010010111111110011111000000011221221212122212111122122222211211112222122112211212112221121111212111211111111111111111", "positions_angstrom": [[3.497, 2.172, 6.282], [4.709, 10.22, 8.609], [0.591, 2.062, 8.644], [7.565, 2.624, 9.295], [2.102, 1.363, 6.292], [1.678, 7.81, 5.184], [9.192, 6.344, 12.417], [10.328, 3.932, 11.994], [9.574, 1.588, 8.3], [8.646, 0.34, 10.427], [7.03, 4.043, 9.705], [9.559, 5.178, 11.312], [5.018, 5.84, 12.479], [1.025, 2.388, 5.627], [9.637, 4.157, 6.375], [4.038, 8.484, 5.836], [7.383, 0.137, 8.251], [5.687, 0.768, 6.442], [3.693, 5.58, 10.226], [4.537, 4.774, 11.348], [10.392, 5.968, 10.16], [10.448, 8.305, 8.917], [4.775, 1.04, 9.695], [8.196, 4.69, 10.623], [1.365, 6.654, 7.565], [8.922, 6.267, 7.996], [8.295, 7.547, 10.23], [2.35, 7.837, 9.856], [2.509, 8.99, 5.942], [9.372, 8.988, 12.16], [2.26, 10.498, 5.417], [3.366, 1.321, 10.568], [4.19, 7.248, 8.213], [8.236, 1.189, 9.119], [9.948, 6.637, 5.649], [6.011, 10.142, 7.583], [7.526, 5.428, 5.955], [3.837, 7.143, 9.768], [5.747, 3.474, 6.357], [4.424, 8.211, 13.423], [4.978, 2.168, 6.896], [1.761, 8.275, 14.736], [0.403, 0.338, 14.756], [4.911, 2.234, 8.54], [9.001, 5.64, 6.504], [6.929, 7.698, 12.485], [5.216, 6.1, 6.317], [1.629, 1.094, 7.84], [-0.208, 1.723, 15.218], [0.963, 3.523, 8.004], [5.309, 7.487, 12.349], [9.497, 7.035, 9.27], [3.307, 1.993, 12.081], [0.348, 2.393, 11.775], [8.404, 7.692, 11.85], [5.809, 4.013, 10.747], [3.723, 3.603, 12.09], [0.674, 2.159, 10.226], [6.573, 4.87, 8.41], [2.074, 9.091, 7.495], [7.566, 0.08, 13.019], [5.93, 1.065, 10.747], [9.862, 1.262, 12.359], [1.735, 2.106, 12.507], [8.754, 0.067, 12.02], [6.244, 4.941, 6.803], [4.938, 7.596, 6.845], [1.471, 7.997, 8.49], [6.199, 8.6, 7.117], [1.042, 6.544, 5.966], [1.518, 5.007, 5.682], [0.704, 3.779, 6.402], [8.627, 8.618, 20.124], [3.863, 6.834, 16.804], [5.051, 6.166, 22.621], [8.551, 3.643, 22.431], [4.882, 3.634, 20.372], [6.801, 5.051, 22.913], [6.797, 8.93, 24.367], [3.293, 2.247, 20.587], [5.051, 3.642, 22.429], [6.789, 4.42, 20.687], [1.551, 6.166, 22.622], [8.969, 7.501, 18.371], [3.3, 5.052, 22.913], [-0.201, -0.197, 22.899], [6.804, 6.491, 24.433], [5.362, 2.051, 19.196], [8.55, 0.923, 22.613], [8.773, 2.2, 14.935], [8.599, 10.092, 18.603], [6.907, 7.648, 20.19], [3.238, 4.817, 20.788], [3.298, 8.931, 24.371], [3.301, 6.49, 24.436], [-0.126, 4.854, 20.705], [5.048, 8.894, 22.417], [3.299, 3.677, 24.382], [8.551, 6.169, 22.611], [3.298, 1.235, 24.428], [8.551, 8.897, 22.415], [5.051, 7.641, 24.004], [3.218, 6.06, 18.424], [3.289, 9.814, 20.715], [1.551, 8.892, 22.417], [5.033, 3.004, 17.115], [8.694, 3.695, 20.265], [-0.222, 10.108, 20.704], [1.555, 1.982, 18.907], [-0.2, 5.051, 22.912], [8.551, 7.639, 23.998], [-0.199, 3.677, 24.384], [-0.2, 1.235, 24.43], [4.369, 7.151, 19.591], [1.551, 7.64, 24.004], [1.55, 0.918, 22.612], [1.706, 7.246, 19.025], [3.267, 0.789, 19.156], [8.551, 2.385, 24.011], [5.05, 2.384, 24.009], [1.666, 4.554, 18.59], [-0.257, 0.923, 19.053], [6.799, 3.677, 24.385], [-0.241, 7.555, 20.548], [1.549, 3.642, 22.428], [5.05, 9.904, 18.662], [4.686, 4.482, 18.53], [3.299, -0.198, 22.897], [-0.204, 6.49, 24.433], [5.05, 0.918, 22.615], [6.779, 0.615, 18.753], [1.557, 3.479, 20.339], [6.8, 1.235, 24.432], [1.379, 8.738, 20.299], [1.469, 10.054, 18.742], [8.218, 2.098, 19.064], [8.922, 4.604, 18.459], [-0.201, 8.93, 24.37], [-0.092, 6.118, 18.639], [6.8, -0.195, 22.898], [3.591, 3.843, 16.096], [0.432, 6.142, 16.793], [5.222, 8.714, 20.339], [1.55, 2.384, 24.007], [4.86, 7.842, 10.797], [6.806, 10.213, 20.709], [1.815, 2.957, 16.912], [0.754, 3.025, 15.093], [3.532, 1.441, 17.263], [3.873, 9.406, 15.722], [6.541, 1.429, 16.926], [6.621, 6.374, 17.764], [1.809, 9.6, 12.607], [3.993, 1.142, 13.224], [6.531, 4.088, 16.404], [-0.274, 1.607, 17.012], [-0.24, 2.342, 20.502], [-0.396, 8.664, 15.975], [8.269, 2.957, 16.877], [2.399, 5.805, 14.62], [6.45, 2.246, 13.21]]}, "run_times": ["melt and quench of 2 cells with the learned potential PET-MAD, 64 runs (161 atoms): 4,298 to 8,013 s each on 4 vCPUs (AMD EPYC).", "r²SCAN relaxation, 128 runs (161 atoms): 317 to 2,439 s each on 16 vCPUs (AMD EPYC, Intel Xeon).", "HSE06 single point, 4 runs (161 atoms): 705 to 939 s each on 16 vCPUs (AMD EPYC, Intel Xeon)."]}